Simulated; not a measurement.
{"material": "amorphous Fe₅₅B₂₅Co₂₀", "nominal_atomic_percent": {"B": 25.0, "Co": 20.0, "Fe": 55.0}, "how_its_cells_were_made": "The learned potential PET-OMat-S 1.0 cooled 4 melts of about 100 atoms (starting temperature 2600 to 2900 K) at 72 to 79 K/ps, with its pressure corrected to DFT's, to 45% of their starting temperature, and then to 300 K in a few ps. VASP, in r²SCAN at one k-point, with collinear spin from a ferromagnetic start, then relaxed each glass's atoms and volume at 0 K. So fast a quench leaves more disorder than a real glass has, and the composition may really crystallise or unmix.", "cell": "Number 2 of 4. One cell's values scatter about the glass's.", "atoms_in_the_cell": {"B": 26, "Co": 20, "Fe": 56}, "structure": {"method": "A learned potential's quench, relaxed in r²SCAN by VASP.", "cubic_cell_side_angstrom": 10.048, "positions_angstrom": {"B": [[2.85, 0.82, 6.96], [6.18, 5.16, 8.21], [9.88, 0.88, 8.31], [0.17, 5.85, 5.16], [0.28, 1.63, 2.59], [9.27, 9.09, 1.82], [8.94, 8.39, 5.76], [4.37, 8.09, 8.99], [0.23, 9.37, 8.94], [5.27, 2.82, 6.83], [7.94, 0.83, 5.42], [0.99, 1.55, 4.19], [2.3, 0.96, 0.53], [7.9, 6.16, 2.73], [4.69, 8.5, 2.67], [9.89, 4.23, 9.94], [7.96, 1.08, 8.31], [8.1, 1.74, 0.86], [7.94, 4.5, 2.14], [1.81, 7.4, 2.11], [1.03, 7.86, 8.7], [2.95, 4.61, 5.25], [0.92, 3.22, 3.05], [4.75, 9.72, 9.77], [6.22, 6.92, 5.38], [5.55, 3.09, 0.92]], "Co": [[5.26, 7.13, 7.27], [9.74, 0.18, 5.04], [4.75, 3.69, 5.05], [2.9, 8.18, 3.58], [3.21, 9.28, 1.37], [6.47, 5.05, 6.21], [4.14, 5.11, 7.02], [8.78, 9.5, 7.38], [9.11, 2.44, 9.31], [6.82, 2.64, 5.33], [0.63, 7.93, 4.84], [8.89, 7.63, 9.07], [0.67, 5.91, 9.12], [6.93, 8.88, 5.71], [9.41, 3.18, 1.61], [6.92, 4.66, 3.92], [7.01, 3.15, 7.82], [3.77, 4.06, 1.04], [2.56, 4.56, 8.99], [2.62, 7.1, 0.21]], "Fe": [[10.0, 7.0, 6.97], [2.59, 9.46, 9.14], [4.07, 0.34, 3.32], [8.95, 2.49, 4.15], [1.26, 5.36, 1.47], [7.67, 7.91, 1.31], [4.87, 3.53, 8.95], [1.64, 5.37, 6.68], [2.77, 7.06, 7.99], [6.86, 6.54, 9.53], [0.55, 3.64, 7.89], [6.26, 7.35, 3.28], [4.54, 5.97, 4.52], [0.49, 8.11, 0.65], [8.38, 9.87, 9.99], [1.84, 6.04, 3.94], [4.57, 5.91, 9.47], [0.94, 9.53, 2.94], [2.83, 2.35, 4.63], [9.54, 4.84, 3.44], [7.39, 3.88, 0.19], [8.52, 0.73, 2.5], [8.27, 6.63, 4.82], [4.05, 9.17, 7.08], [2.9, 7.37, 5.77], [1.03, 1.6, 6.32], [8.49, 5.05, 8.37], [3.77, 6.42, 2.15], [5.26, 7.83, 0.81], [4.6, 1.18, 5.59], [2.34, 1.61, 2.44], [4.82, 2.61, 2.95], [6.5, 0.83, 6.95], [4.84, 8.6, 4.86], [7.58, 7.07, 7.14], [0.96, 3.75, 5.15], [3.02, 3.07, 6.96], [2.9, 4.19, 3.13], [8.28, 8.76, 3.69], [1.8, 1.64, 8.66], [0.37, 0.69, 0.68], [6.46, 9.03, 8.65], [6.5, 0.66, 3.95], [6.0, 10.0, 1.55], [1.6, 3.05, 0.62], [9.85, 7.17, 2.75], [8.9, 5.81, 0.85], [2.38, 9.94, 5.04], [6.44, 1.51, 9.7], [8.77, 4.48, 5.96], [8.89, 2.13, 6.74], [1.29, 9.24, 7.04], [4.48, 1.26, 8.2], [4.15, 1.57, 0.62], [5.93, 5.22, 1.64], [7.02, 2.69, 2.38]]}}, "density": {"method": "The volume that VASP's r²SCAN gave after the learned potential's quench.", "known_error": "Against 31 measured amorphous metals it was 3% high on average, and its root-mean-square error in a change was 9%.", "g_per_cm3": 7.51}}